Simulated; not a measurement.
{"formula": "Mg2SeS", "space_group": "P-4m2", "property": "Bader charges", "method": {"name": "r²SCAN, with Bader's analysis of the density", "program": "our DFT code", "known_error": "In our tests on over 100 crystals, our DFT code's and VASP's mean charges of an element differed by 0.01 e in the median, and by about 0.3 e at most, in perchlorates, where our DFT code's match a calculation with all the electrons."}, "notes": ["A Bader charge is not an oxidation state: in a salt it's usually smaller, and in an alloy it also counts how the atoms share the space.", "Our own script averages the atoms' charges, and gives any maximum of the density on a bond between two like atoms of a non-metal or metalloid to those atoms.", "The remaining notes are on the crystal's structure and ground state.", "The gap in r²SCAN is typically 20 to 30% too narrow, by our tests."], "structure": {"cell": {"a": 4.106, "c": 5.797}, "sites": [["Mg", "2g", 0, 0.5, 0.2627], ["Se", "1a", 0, 0, 0], ["S", "1c", 0.5, 0.5, 0.5]], "relaxed_in": "r²SCAN", "starting_structure": "a calculated one from the Materials Project"}, "values": {"mean_charges_e": {"Mg": 1.66, "Se": -1.65, "S": -1.68}, "mean_basin_volumes_Å3": {"Mg": 6.6, "Se": 44.3, "S": 40.2}}, "ground_state": {"method": "r²SCAN", "program": "our DFT code", "energy_above_hull_meV_per_atom": 26, "magnetic_order": "none"}, "run_times": {"this_property": ["Our DFT code, r²SCAN single point with Bader charges (4 atoms, 392 k-points): 6 s on 4 vCPUs (AMD EPYC)."]}}